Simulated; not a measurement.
{"formula": "ScHf2In3", "space_group": "P4/mmm", "property": "plasma frequency and Fermi velocity", "method": {"name": "r²SCAN", "program": "The DFT code and BoltzTraP2 26.3.1", "known_error": "In our tests on 28 metals, its plasma frequencies missed the measured ones by 13% in the median and were mostly too high, most of all in the magnets Fe and FeSn, at 1.7 and 2.6 times the measured."}, "notes": ["BoltzTraP2 interpolated the bands from 260 irreducible k-points. The sums over the Fermi surface are at 300 K, without spin–orbit coupling. The plasma frequency is Drude's, unscreened. All electrons are taken to have one mean free path λ, which isn't calculated. Correlations that make electrons heavier are left out.", "These are the figures of the magnetic order that is given, and can change much with that order.", "The remaining notes are on the crystal's structure and ground state.", "r²SCAN can give a metal moments that are too large, or that the real one lacks, and can choose the wrong order."], "caution": "The crystal's structure or ground state is in some doubt; see the notes after the results.", "values": {"plasma_frequency_eV": 4.31, "rms_fermi_velocity_1e5_m_per_s": 5.41, "resistivity_times_mean_free_path_1e-16_ohm_m2": 15.3, "lowest_plasma_frequency_eV": 2.6, "highest_plasma_frequency_eV": 4.95, "resistivity_times_mean_free_path_along_best_axis_1e-16_ohm_m2": 11.6, "resistivity_times_mean_free_path_along_worst_axis_1e-16_ohm_m2": 42.3}, "structure": {"cell": {"a": 3.123, "c": 13.28}, "sites": [["Sc", "1a", 0, 0, 0], ["Hf", "2g", 0, 0, 0.3355], ["In", "1d", 0.5, 0.5, 0.5], ["In", "2h", 0.5, 0.5, 0.1683]], "relaxed_in": "r²SCAN", "starting_structure": "a calculated one from the Alexandria database"}, "ground_state": {"method": "r²SCAN", "program": "dft", "energy_above_hull_meV_per_atom": 1, "magnetic_order": "antiferromagnetic", "kind_of_order_is_decided_in_this_method": false}, "notes_on_the_results": {"notes": ["The plasma frequency is 4.95 eV in the ab plane and 2.60 along c, with a root mean square of 4.31. On their own k-mesh, these sums have 0.52 states per eV and atom at the Fermi level.", "The resistivity times λ is 11.6 × 10⁻¹⁶ Ω m² in the ab plane and 42.3 along c, with a harmonic mean of 15.3.", "The remaining notes are on the crystal's structure and ground state.", "The magnetic order is undecided, since the lowest states are too close to rank with confidence."]}, "run_times": {"this_property": ["r²SCAN single point with band energies, 5 runs (12 atoms, 512 k-points, spin-polarised): from 22 s (bands at 49 k-points) to 69 s (bands at 320 k-points) on 16 vCPUs (AMD EPYC), summing to 4.0 min.", "BoltzTraP2, band interpolation and Boltzmann transport, 3 runs (12 atoms, 22 bands): from 10 s (49 irreducible k-points) to 19 s (108 irreducible k-points) on 4 vCPUs (AMD EPYC), summing to 44 s.", "Together these used 67 vCPU-minutes."]}}